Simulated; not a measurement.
{"formula": "MgNb4VO12", "space_group": "P1", "property": "magnetic ordering temperature, exchange couplings and magnons", "method": {"name": "r²SCAN+U (U = 1 eV on V) fit to collinear orders' energies, with a classical Monte Carlo", "program": "The DFT code and UppASD 6.0.2", "known_error": "On oxides and fluorides with a U it was mostly too low, and came within a quarter of the measured ordering temperature for 7 of 9 in our first test but only 1 of 11 in a second, where it gave 0.1 to 2 times the measured one, and it was far too high for a ferromagnetic iodide."}, "notes": ["The couplings are from the energies of collinear orders, with the relaxed crystal held. 14 runs were made, in cells of up to 36 atoms. The k-meshes have 48 to 54 points.", "The magnons are from linear spin-wave theory without anisotropy.", "The Curie–Weiss temperature is much rougher than an ordering temperature, and can have the wrong sign where couplings compete.", "A coupling's neighbours are the number of such pairs that an atom of its first site has, on average.", "With the same couplings, quantum spins S would have mean-field and Curie–Weiss temperatures (S + 1)/S times as large as these classical ones.", "With a U the couplings and magnons may still be too strong. Classical spins order too low, which can hide that in the temperature.", "The remaining notes are on the crystal's structure and ground state.", "In our tests on oxides, the gap in r²SCAN with a U missed measured ones by 0.5 eV on average, and was about as often too wide as too narrow.", "r²SCAN+U can choose the wrong magnetic order, or give one to a crystal that really has none."], "caution": "Some of these results are doubtful; see the notes after them.", "values": {"neel_temperature_K": 8.2, "mean_field_temperature_K": 29, "curie_weiss_temperature_K": -25, "model_keeps_the_order": true, "magnon_bandwidth_meV": 5.3, "fastest_magnon_speed_km_per_s": 4.0, "slowest_magnon_speed_km_per_s": 0.58, "mean_spins_with_what_they_induce_μB": {"V": 3.0}, "chief_couplings": [{"pair": "V–V", "distance_Å": 5.14, "neighbours": 2, "spins": "opposed", "J_meV": 0.08}, {"pair": "V–V", "distance_Å": 5.52, "neighbours": 2, "spins": "opposed", "J_meV": -3.53}, {"pair": "V–V", "distance_Å": 7.53, "neighbours": 2, "spins": "parallel", "J_meV": 0.23}, {"pair": "V–V", "distance_Å": 7.71, "neighbours": 2, "spins": "parallel", "J_meV": 0.04}]}, "structure": {"cell": {"a": 5.144, "b": 5.516, "c": 7.707, "alpha": 84.37, "beta": 89.74, "gamma": 89.84}, "sites": [["Mg", "1a", 0, 0.0004, -0.0003], ["Nb", "1a", 0.0062, 0.4387, 0.7104], ["Nb", "1a", 0.0103, 0.4079, 0.2345], ["Nb", "1a", 0.5074, 0.9383, 0.7113], ["Nb", "1a", 0.5068, 0.9095, 0.2382], ["V", "1a", 0.5098, 0.5132, 0.0121], ["O", "1a", 0.118, 0.3952, 0.4576], ["O", "1a", 0.1957, 0.0817, 0.7796], ["O", "1a", 0.1991, 0.7046, 0.1333], ["O", "1a", 0.3088, 0.1957, 0.1355], ["O", "1a", 0.3182, 0.5809, 0.7799], ["O", "1a", 0.3958, 0.8981, 0.4614], ["O", "1a", 0.6402, 0.8704, 0.956], ["O", "1a", 0.6855, 0.5759, 0.2507], ["O", "1a", 0.7042, 0.2056, 0.6575], ["O", "1a", 0.8116, 0.7074, 0.6532], ["O", "1a", 0.8262, 0.0775, 0.2429], ["O", "1a", 0.8781, 0.3741, 0.9553]], "relaxed_in": "r²SCAN+U (U = 1 eV on V)", "starting_structure": "a calculated one from the Materials Project"}, "ground_state": {"method": "r²SCAN+U", "program": "dft", "energy_above_hull_meV_per_atom": 65, "magnetic_order": "antiferromagnetic"}, "notes_on_the_results": {"notes": ["They are fitted to E = −Σ J e·e over pairs of unit vectors, so a positive J favours parallel spins. There are 6 couplings, out to 9.2 Å, which take in those of longer bonds. Of the couplings, 2 are too small to tell from none, and taken as none. The fit has no separate term for one bond within that reach. The fit misses the energies by 0.02 meV per spin, where those energies span 7.6 meV per spin.", "All of one atom's couplings add up to: V +7.44 meV. In such a sum each counts as positive where it favours this order. In the model, parallel spins lie 6.9 meV per spin above this order, with the structure held.", "In the model this order is stable against every small turn, so no spiral, canting or other order lies lower.", "In one direction its order has next to no stiffness, since its layers or chains are hardly coupled or since couplings cancel, and a lone layer or chain of such spins never quite orders. So the Monte Carlo's figure is only an estimate: the temperature at which the order spreads across the finite sample that was simulated, or across one of its layers. Whether and where the real crystal orders would depend on its anisotropy and on quantum fluctuations, which are left out.", "The remaining notes are on the crystal's structure and ground state.", "Learned potentials relaxed some other structures of this formula and put them higher, and DFT didn't calculate them, so one may still be lower."]}, "run_times": {"this_property": ["r²SCAN+U single point, 14 runs (36 atoms, spin-polarised): from 32 s to 1.8 min (both of those: 48 k-points) on 16 vCPUs, summing to 13 min.", "UppASD, classical Heisenberg Monte Carlo temperature scan with the model's ground state and spin waves (2 spins and 8 couplings per cell, supercells of some thousands of spins): 20 s on 16 vCPUs (Intel Xeon).", "Together these used 3.5 vCPU-hours."]}}